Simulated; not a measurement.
{"formula": "SrBi2O6", "space_group": "P-31m", "property": "point defect", "of": {"defect": "O vacancy"}, "method": {"name": "HSE06 supercell at one k-point, with the atoms held where r²SCAN left them after a search in PBEsol, and corrected for its size", "program": "VASP 6.6.1, with our DFT code for the band gap and the permittivities, and pydefect 0.10.1 for the correction", "known_error": "Seven anion vacancies' levels were 0.5 eV from measured ones on average."}, "notes": ["Charges from +2 to −2 were calculated, in a supercell of 54 atoms whose images lie 9.6 Å apart. There, at one mean-value k-point, away from Γ, VASP relaxed eleven defect structures with PBEsol, and then, with r²SCAN, the best at each charge that the defect held. A relaxation stops, often at its first step in the second functional, once it is predicted to gain under 4 meV more in the first or 8 meV in the second, and that gain is counted. One that runs out of steps may have up to 50 meV left. The size correction (after Kumagai and Oba) uses a static permittivity of 7.7 to 12.4 by axis.", "The remaining notes are on the crystal's structure and ground state.", "The gap in r²SCAN is typically 20 to 30% too narrow, by our tests."], "caution": "Some of these results are doubtful; see the notes after them.", "values": {"host_band_gap_eV": 2.77, "stable_charges": [2, 1, 0, -1], "transition_levels": [{"charges": "+2/+1", "above_valence_band_eV": 1.76, "below_conduction_band_eV": 1.01}, {"charges": "+1/0", "above_valence_band_eV": 2.14, "below_conduction_band_eV": 0.63}, {"charges": "0/-1", "above_valence_band_eV": 2.7, "below_conduction_band_eV": 0.07}]}, "structure": {"cell": {"a": 5.571, "c": 5.369}, "sites": [["Sr", "1a", 0, 0, 0], ["Bi", "2d", "1/3", "2/3", 0.5], ["O", "6k", 0.3706, 0, 0.2831]], "relaxed_in": "r²SCAN", "starting_structure": "a measured one from the Crystallography Open Database"}, "ground_state": {"method": "r²SCAN", "program": "our DFT code", "energy_above_hull_meV_per_atom": 21, "magnetic_order": "none"}, "notes_on_the_results": {"notes": ["VASP then ran HSE06 on four of the defect's structures and on the perfect cell, with the atoms held. Those are the states that were stable in r²SCAN or might become so, and the hybrid hasn't tested any other charge. The valence-band top is the perfect cell's highest level, moved by r²SCAN's step from its k-point to the true top, and the gap of 2.8 eV is HSE06's by our DFT code. These values leave out spin–orbit coupling, which widens the ground state's gap by 0.04 eV.", "As the Fermi level rises through the gap, the defect's charge goes from +2 to +1, then 0, then −1. (+2/+1) lies 1.76 eV above the valence-band top and 1.01 eV below the conduction-band bottom. (+1/0) lies 2.14 eV above the valence-band top and 0.63 eV below the conduction-band bottom. (0/−1) lies 2.70 eV above the valence-band top and 0.07 eV below the conduction-band bottom.", "Counting from the valence-band top, the study from r²SCAN's energies, in the same gap, has (+2/+1) at 1.65 eV; (+1/0) at 2.08 eV.", "At a charge of +2, its 2 nearest Bi (at first 2.11 Å away) move about 0.3 Å outwards, and its nearest Sr (at first 2.56 Å away) moves about 0.25 Å outwards. At a charge of +1, with one unpaired electron and 84% of the atoms' spin on four O and one Bi, its 2 nearest Bi (at first 2.11 Å away) move about 0.15 Å outwards, and its nearest Sr (at first 2.56 Å away) moves about 0.2 Å outwards. At a charge of 0, its 2 nearest Bi (at first 2.11 Å away) move by under 0.05 Å on average, and its nearest Sr (at first 2.56 Å away) moves about 0.2 Å outwards. At a charge of −1, with one unpaired electron and 63% of the atoms' spin on two O and one Bi, its 2 nearest Bi (at first 2.11 Å away) move by up to 0.1 Å outwards and 0.2 Å inwards, and its nearest Sr (at first 2.56 Å away) moves about 0.2 Å outwards.", "The level (0/−1) lies so near the conduction-band bottom that the charge −1 may not be stable. In such a compound of Bi, HSE06's gap may be too wide as well as too narrow, and the levels' depths err with it.", "The remaining notes are on the crystal's structure and ground state.", "Learned potentials relaxed some other structures of this formula and put them higher, and DFT didn't calculate them, so one may still be lower."]}, "run_times": {"this_property": ["Our DFT code, r²SCAN single point (9 atoms, 80 k-points): 3 s on 4 vCPUs (AMD EPYC 9R45).", "Our DFT code, HSE06 single point with band energies (9 atoms, 80 k-points, bands at 1 k-point): 21 s on 16 vCPUs (AMD EPYC).", "Our DFT code, r²SCAN single point with band energies (9 atoms, 150 k-points, bands at 4 k-points): 7 s on 4 vCPUs (AMD EPYC).", "Our DFT code, r²SCAN DFPT Γ-point phonons, permittivity and Born charges with their ground state (9 atoms, 5×5×5 k-mesh, further k-points of its own for the field's response): 19 s on 16 vCPUs (AMD EPYC).", "pydefect, finite-size charge corrections, 16 runs: 2 to 3 s each on 4 vCPUs, summing to 40 s.", "Its runs, timed or not, include those on the perfect crystal, and the semilocal search for the defect's structures."]}}